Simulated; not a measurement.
{"formula": "K3Ag2PuBr9", "space_group": "C2/m", "property": "orbital make-up of the electronic states", "method": {"name": "r²SCAN+U (U = 1 eV on Pu), with Löwdin's projections of the states", "program": "dft", "known_error": "We haven't tested it with a U on an f shell, and without a U another choice of orbitals often changes a share by 10 to 60% of itself, and typically moves a centre by 0.1 eV, or by 0.3 for an early metal's d and 0.7 for a metal's p."}, "notes": ["The DFT code projects the states on free atoms' orbitals, made orthogonal by Löwdin's method, and our own script averages over energy, so counts and shares are approximate.", "A shell's centre is the mean energy of the middle 80% of its filled states, over all its element's atoms, and its marks are the means around their 10% and 90% points. Its count includes its share of the bonds, so a formally empty shell has one too.", "Energies are from the Fermi level, and states are counted down to −12 eV, or −17 for K 3p, Pu 6d and Br 4p. A shell may have gaps between its marks, so its centre is a mean and needn't be a level. Weight in a distant band can pull a mark far out, and the centre too.", "The U lowers the filled states of the shell that it acts on and raises the empty ones, so these figures depend on its size.", "In reality the 5f states of Pu are much changed by spin–orbit coupling and by correlation, which are left out, so their figures are only a rough guide.", "Densities of states are of both spins, and are converged to about 5%, except beside narrow peaks and in dips. Those at the Fermi level are averaged over about 0.1 eV, so beside a steep edge they take in its tail.", "The empty d shell of K isn't projected on, though those of Ca, Sr and Ba are. So the other atoms' figures take in part of that weight, and can read up to about a fifth higher than they would beside one of those three.", "The rest of the states lies in shells that aren't named, such as most elements' outer s, or in no orbital, as between the atoms. Most metals' empty p shells aren't projected on, so their neighbours' counts and shares take in part of that weight.", "The d shell of Pu is wide enough to take in part of the neighbours' states, so its weight in the filled states and at the Fermi level can be too high.", "These states are calculated without spin–orbit coupling, which would split Br 4p.", "The remaining notes are on the crystal's structure and ground state.", "r²SCAN+U can choose the wrong magnetic order, or give one to a crystal that really has none."], "caution": "The crystal's structure or ground state is in some doubt; see the notes after the results.", "values": {"filled_shells": {"K 3p": {"electrons_per_atom": 6.0, "centre_eV": -13.26, "lower_mark_eV": -13.3, "upper_mark_eV": -13.2}, "Ag 4d": {"electrons_per_atom": 9.8, "centre_eV": -2.79, "lower_mark_eV": -3.9, "upper_mark_eV": -1.2}, "Pu 6d": {"electrons_per_atom": 2.1, "centre_eV": null, "lower_mark_eV": null, "upper_mark_eV": -2.0}, "Pu 5f": {"electrons_per_atom": 5.0, "centre_eV": -1.77, "lower_mark_eV": -2.7, "upper_mark_eV": -0.5}, "Br 4p": {"electrons_per_atom": 5.5, "centre_eV": -2.25, "lower_mark_eV": -3.8, "upper_mark_eV": -1.1}}, "states_at_the_fermi_level_per_eV_per_atom": 0.39, "mean_states_per_eV_per_atom_in_ranges_from_the_fermi_level": {"−1.5 to 0 eV": 0.8, "−0.3 to 0 eV": 0.45, "0 to 0.3 eV": 0.24, "0 to 1.5 eV": 0.14}, "shares_at_the_fermi_level_percent": {"Pu 5f": 48, "Br 4p": 35, "Ag 4d": 14, "the rest": 2}, "states_at_the_fermi_level_per_eV_per_atom_of_its_element": {"Ag 4d": 0.41, "Pu 6d": 0.027, "Pu 5f": 2.82, "Br 4p": 0.23}}, "structure": {"cell": {"a": 12.881, "b": 8.035, "c": 9.702, "beta": 92.39}, "sites": [["K", "2a", 0, 0, 0], ["K", "4i", 0.3302, 0, 0.2627], ["Ag", "4i", 0.3286, 0, 0.8349], ["Pu", "2c", 0, 0, 0.5], ["Br", "2b", 0, 0.5, 0], ["Br", "4e", 0.25, 0.25, 0], ["Br", "4i", 0.2141, 0, 0.5868], ["Br", "8j", 0.0445, 0.2395, 0.3012]], "relaxed_in": "r²SCAN+U (U = 1 eV on Pu)", "starting_structure": "a calculated one from the Alexandria database"}, "ground_state": {"method": "r²SCAN+U", "program": "dft", "energy_above_hull_meV_per_atom": 53, "magnetic_order": "ferromagnetic"}, "notes_on_the_results": {"notes": ["Part of Pu 6d lies far down, among the s bands, which pull its lower mark down to −14.7 eV, and can pull its centre too, which comes out at −5.05 eV, so neither is given as a value.", "Within 1.5 eV of the Fermi level the density of states, per eV and atom and averaged over about 0.1 eV, is highest (2.06) at the lower end of that range. Unaveraged, it is under 0.002, as in a gap or a very light band, from about +0.28 to +0.93 eV.", "The remaining notes are on the crystal's structure and ground state.", "The crystal's relaxation moved far from the starting structure.", "The crystal's relaxation began in space group P-3m1 with 15 atoms in the primitive cell, and didn't keep that symmetry.", "The ground state's moments on plutonium are the spins alone, without the orbital moments that spin–orbit coupling brings. The real moments on plutonium, and their order, may be quite different, or they may vanish.", "The electrons with a U may settle in several states, and this is the lowest that a search found in this cell. An order of f orbitals can distort a crystal far more here than it really does.", "The ground state's Fermi level lies about 0.3 eV below a gap of about 0.7 eV, with 1 hole between them for every 15 atoms.", "The crystal comes out as a metal with its U, which suits insulators: a U favours moments, and an order of charges or orbitals that would open a gap can be missed."]}, "run_times": {"this_property": ["r²SCAN+U single point with density of states (15 atoms, 100 k-points, 700-point k-mesh for the density of states, spin-polarised): 2.9 min on 16 vCPUs (Intel Xeon)."]}}